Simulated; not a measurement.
{"formula": "Bi2MgSnO6", "space_group": "R3", "property": "spin–orbit splittings at the band edges", "method": {"name": "r²SCAN with spin–orbit coupling", "program": "dft", "known_error": "In our tests on 11 semiconductors with no atom heavier than tellurium, r²SCAN's split-off energies were typically 5% under the measured ones (in Carrier and Wei, arXiv:cond-mat/0403409), while its gaps are usually too narrow, and its spin splittings have had only one test against measurement (Sakano et al., arXiv:1205.3005)."}, "notes": ["The bands, and so the gap, were made self-consistent with spin–orbit coupling, with no atom moved.", "Coordinates of k are in the reciprocal axes of the conventional cell.", "The remaining notes are on the crystal's structure and ground state.", "With spin–orbit coupling a gap in r²SCAN is usually too narrow, so it needn't be nearer the real one than the gap without."], "structure": {"cell": {"a": 5.7, "c": 14.234}, "sites": [["Bi", "3a", 0, 0, 0], ["Bi", "3a", 0, 0, 0.5003], ["Mg", "3a", 0, 0, 0.2188], ["Sn", "3a", 0, 0, 0.7154], ["O", "9b", 0.1027, 0.3617, 0.2823], ["O", "9b", 0.1046, 0.7502, 0.7821]], "relaxed_in": "r²SCAN", "starting_structure": "a calculated one, made by putting other elements into a structure from the Materials Project or the Crystallography Open Database and relaxing it with the learned potential PET-OMat"}, "values": {"r²SCAN_gap_without_the_coupling_eV": 3.54, "r²SCAN_gap_with_the_coupling_eV": 3.09, "valence_top_at": "near k = (0.21, −0.17, 1.5)", "conduction_bottom_at": "near k = (0.11, 0.43, 1)", "valence_spin_splitting_meV": 8, "conduction_spin_splitting_meV": 210, "conduction_spin_splitting_coefficient_α_eV_Å": 0.84}, "ground_state": {"method": "r²SCAN", "program": "dft", "energy_above_hull_meV_per_atom": 31, "magnetic_order": "none"}, "notes_on_the_results": {"notes": ["Without the coupling, neither edge is a threefold level that lies clear of the other bands, so no split-off energy is given.", "Spins at the valence edge: the band's two branches lie 8.2 meV apart. The edge is a valley away from the k-points at which time reversal makes them meet, so it has no linear coefficient.", "Spins at the conduction edge: the band's two branches lie 207 meV apart. The edge lies 0.128 Å⁻¹ from the zone-boundary point k = (0, 0.5, 1), where time reversal makes them meet, and 56 meV lower than the band there. Near that point they part by 2αk, with a linear coefficient α of 0.84 eV Å roughly along [3 −1 0], 0.39 roughly along [2 3 1], and next to nothing at right angles to both. The spins mix Rashba's pattern with Dresselhaus's. Their component along any one axis makes up at most 81% of their squared length, with each direction of k weighted by its splitting squared. Rashba's pattern makes up 75% of the spins' squared length, with the same weights.", "The remaining notes are on the crystal's structure and ground state.", "Without spin–orbit coupling, a wide gap in r²SCAN of an oxide of Bi is typically within about 10% of the measured edge of absorption."]}, "run_times": {"this_property": ["r²SCAN+SOC single point with band energies (10 atoms, 4×4×4 k-mesh, with a search for the band edges over many further k-points): 19 s on 16 vCPUs (AMD EPYC)."]}}